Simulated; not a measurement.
{"material": "LaH₂ on diamond(111)", "family": "contacts to diamond", "design": {"semiconductor": "diamond", "face": "(111)", "contact": "LaH2", "termination": null}, "name": "LaH₂ on diamond(111)", "semiconductor": "diamond", "semiconductor_face": "(111)", "contact": "LaH2", "contact_structure": "relaxed from COD 1538926", "contact_space_group": "Fm-3m", "spin": "none, so any magnetic order is left out", "terminating_element": null, "segregated_element": null, "method": "Periodic cells of alternating semiconductor and contact, each with two interfaces and its own orientation of the contact, which takes the strain. The learned potential PET-MAD chose each cell's endings and arrangement. Our DFT code then relaxed all but the semiconductor's middle in r²SCAN (PAW, 480 eV). A barrier joins r²SCAN's Fermi level to the bulk's HSE06 band edges through the electrostatic potential in that middle, with spin–orbit coupling in the valence edge. It and the interface energy are means of the cell's two interfaces. The interface energy is against the bulk semiconductor and the strained contact, whose strain energy is the learned potential's, at the chemical potentials given, which are in the middle of any range that is left free, and against the pure element for any added atoms. That with no reservoir has each cell at the potentials that favour it least, of those that the two crystals allow. A relaxation has settled once its forces are under 0.12 eV/Å and the next step promises under 0.03 eV, or once they are under 0.35 eV/Å and two steps have gained under 0.03 eV.", "check_against_measurements": {"summary": "This method failed its comparison with measurements on such contacts. Against published hole barriers of 38 contacts on bare or terminated diamond, it was 0.62 eV off (root mean square), and 0.31 eV too high on average. The difference between two contacts or terminations was 0.66 eV off, which ties with the 0.67 eV of predicting none. Compounds and interface energies are unchecked. That comparison came before terminated faces were made to keep their order, and a rerun of most of those cases was no better. The calculated gap is 5.30 eV, against a measured 5.47 (as quoted by Baumann and Nemanich, Journal of Applied Physics 83, 2072, 1998). So these values are this method's, and aren't known to be a real contact's.", "properties": {}}, "notes": ["every interface is clean and at 0 K; the search lets the outer 3 to 4 Å of each crystal mix, which for a reactive metal can take up most or all of the contact, as that may be only 11 Å thick", "the search is short and can miss the lowest arrangement, and the barriers have no image lowering or band bending", "the k-mesh is shifted to leave out the zone's centre, so states at a band's very edge aren't sampled; a negative barrier means that the Fermi level lies in the band, and its size is rough", "VASP supplied the band edges' small steps from the k-mesh to the true extrema, and the spin–orbit shift"], "electron_barrier_eV": 4.23, "hole_barrier_eV": 1.07, "hse06_band_gap_eV": 5.3, "interface_energy_J_per_m2": 2.7, "interface_energy_with_no_reservoir_J_per_m2": 3.28, "values_are": "means over the cells", "cells_without_a_result": 0, "barrier_standard_error_eV": 0.1, "barrier_standard_error_is": "from the 0.14 eV by which such a contact's cells usually scatter", "chemical_potentials_against_the_elements_eV": {"C": 0.0, "La": -1.11, "H": -0.56}, "cells": [{"contact_face": "(111)", "contact_strains_percent": [-4.0, -4.0], "area_angstrom2": 38.4, "formula": "C126H23La9", "electron_barrier_eV": 4.24, "hole_barrier_eV": 1.06, "interface_energy_J_per_m2": 2.69, "k_mesh": [6, 6, 1], "largest_force_eV_per_angstrom": 0.345, "relaxation_settled": true, "thickest_mixed_layer_angstrom": 0.0, "contact_atoms": 32, "contact_atoms_over_3.6_angstrom_from_the_semiconductors": 14, "structure_from_the_learned_potential": {"lattice_angstrom": [[-1.259, 6.541, 0.0], [-5.035, -4.361, 0.0], [-2.003, -0.618, 28.187]], "species": ["H", "H", "La", "H", "La", "La", "H", "H", "H", "C", "C", "C", "C", "C", "C", "C", "C", "C", "C", "C", "C", "C", "C", "C", "C", "C", "C", "C", "C", "C", "C", "C", "C", "C", "C", "C", "C", "C", "C", "C", "C", "C", "C", "C", "C", "C", "C", "C", "C", "C", "C", "C", "C", "C", "C", "C", "C", "C", "C", "C", "C", "C", "C", "C", "C", "C", "C", "C", "C", "C", "C", "C", "C", "C", "C", "C", "C", "C", "C", "C", "C", "C", "C", "C", "C", "C", "C", "C", "C", "C", "C", "C", "C", "C", "C", "C", "C", "C", "C", "C", "C", "C", "C", "C", "C", "C", "C", "C", "C", "C", "C", "C", "C", "C", "C", "C", "C", "C", "C", "C", "C", "C", "C", "C", "C", "C", "C", "C", "C", "C", "C", "C", "C", "C", "C", "H", "H", "La", "La", "La", "H", "H", "H", "H", "H", "H", "La", "La", "La", "H", "H", "H", "H", "H", "H", "H", "H", "H"], "cartesian_positions_angstrom": [[1.874, -0.671, -16.767], [-0.397, 2.313, -15.814], [-4.665, 1.613, -11.04], [-4.03, -0.503, -11.328], [-0.667, 2.388, -10.812], [-1.831, -1.039, -10.733], [-2.657, 2.938, -9.556], [-5.043, 3.168, -9.516], [-3.594, 0.52, -9.513], [-1.257, 5.082, -8.55], [-1.26, 0.729, -8.501], [-5.021, -1.451, -8.457], [-2.528, -1.467, -8.444], [-2.526, 2.909, -8.421], [-3.75, 0.706, -8.428], [-5.03, 2.933, -8.425], [-1.254, -0.73, -8.028], [-5.043, 1.444, -8.027], [-1.239, 3.643, -8.008], [-5.05, -2.892, -7.974], [-2.501, 1.447, -7.966], [-3.774, -0.751, -7.958], [-3.774, 3.653, -7.94], [-1.26, 3.634, -6.422], [-5.035, 1.451, -6.435], [-1.251, -0.727, -6.434], [-2.51, 1.452, -6.413], [-3.781, -0.732, -6.407], [-3.778, 3.634, -6.404], [-5.043, -2.915, -6.417], [-5.04, 0.001, -5.916], [-2.511, 4.36, -5.912], [-3.784, -2.185, -5.901], [-1.257, 6.537, -5.917], [-2.514, -0.003, -5.912], [-1.255, 2.177, -5.908], [-3.776, 2.177, -5.911], [-2.514, 4.36, -4.363], [-5.041, 0.004, -4.371], [-3.78, -2.175, -4.364], [-1.256, 2.183, -4.367], [-1.26, 6.538, -4.369], [-2.51, -0.001, -4.367], [-3.78, 2.176, -4.366], [-5.038, -1.45, -3.854], [-1.259, 5.089, -3.847], [-3.777, 0.721, -3.855], [-5.038, 2.91, -3.852], [-1.257, 0.73, -3.852], [-2.515, 2.901, -3.855], [-2.514, -1.455, -3.852], [-5.036, -1.454, -2.313], [-1.259, 5.088, -2.313], [-3.777, 0.727, -2.313], [-5.036, 2.907, -2.313], [-1.259, 0.727, -2.313], [-2.518, 2.907, -2.313], [-2.518, -1.454, -2.313], [-3.777, -0.727, -1.799], [-5.036, 1.454, -1.799], [-2.518, 1.454, -1.799], [-3.777, 3.634, -1.799], [-5.036, -2.907, -1.799], [-1.259, 3.634, -1.799], [-1.259, -0.727, -1.799], [-3.777, -0.727, -0.257], [-5.036, 1.454, -0.257], [-2.518, 1.454, -0.257], [-3.777, 3.634, -0.257], [-5.036, -2.907, -0.257], [-1.259, 3.634, -0.257], [-1.259, -0.727, -0.257], [-2.518, 0.0, 0.257], [-3.777, 2.18, 0.257], [-1.259, 2.18, 0.257], [-2.518, 4.361, 0.257], [-3.777, -2.18, 0.257], [-5.036, 0.0, 0.257], [-1.259, 6.541, 0.257], [-2.518, 0.0, 1.799], [-3.777, 2.18, 1.799], [-1.259, 2.18, 1.799], [-2.518, 4.361, 1.799], [-3.777, -2.18, 1.799], [-5.036, 0.0, 1.799], [-1.259, 6.541, 1.799], [-1.259, 0.727, 2.313], [-2.518, 2.907, 2.313], [-5.036, -1.454, 2.313], [-1.259, 5.088, 2.313], [-2.518, -1.454, 2.313], [-3.777, 0.727, 2.313], [-5.036, 2.907, 2.313], [-1.265, 0.724, 3.854], [-2.521, 2.911, 3.857], [-5.04, -1.45, 3.85], [-1.262, 5.09, 3.852], [-2.526, -1.455, 3.85], [-3.781, 0.73, 3.854], [-5.041, 2.913, 3.852], [-5.043, -2.9, 4.361], [-1.268, -0.733, 4.36], [-2.522, 1.453, 4.36], [-5.037, 1.459, 4.36], [-1.26, 3.637, 4.366], [-3.782, 3.633, 4.369], [-3.78, -0.725, 4.365], [-5.038, -2.901, 5.9], [-1.261, 3.638, 5.908], [-1.271, -0.728, 5.9], [-3.783, 3.632, 5.914], [-2.519, 1.451, 5.906], [-5.036, 1.454, 5.902], [-3.78, -0.724, 5.914], [-5.045, -4.363, 6.384], [-1.265, 2.187, 6.403], [-2.522, -0.0, 6.422], [-5.034, 0.004, 6.414], [-2.524, 4.357, 6.415], [-3.78, -2.175, 6.417], [-3.772, 2.17, 6.414], [-6.293, 2.179, 7.915], [-2.539, 4.348, 7.983], [-1.264, 2.202, 7.971], [-5.02, -0.009, 7.987], [-2.529, -0.009, 8.013], [-3.786, -2.184, 8.008], [-3.782, 2.175, 8.002], [-1.244, 0.735, 8.406], [-1.264, 5.087, 8.4], [-5.066, 2.897, 8.413], [-2.52, -1.47, 8.482], [-5.036, -1.455, 8.465], [-2.527, 2.9, 8.494], [-3.777, 0.722, 8.515], [-1.058, 0.832, 9.51], [-1.302, 5.17, 9.52], [-4.5, 2.276, 10.665], [-2.274, -0.509, 10.835], [-0.999, 3.104, 10.794], [-4.305, 0.151, 11.711], [-0.424, 0.921, 11.545], [-3.111, 3.867, 11.6], [-2.054, -0.493, 13.368], [-4.861, 2.286, 13.069], [-0.901, 3.275, 13.369], [-4.173, 0.296, 14.116], [-0.414, 1.031, 14.031], [-3.14, 3.798, 13.978], [-3.832, -1.873, 12.959], [-1.432, 5.22, 14.832], [-2.428, -0.156, 15.67], [-3.925, -1.838, 14.871], [0.377, 6.817, 15.236], [-2.232, 1.855, 15.125], [-4.506, 0.414, 16.556], [-0.478, 1.078, 16.545], [-3.172, 3.923, 16.351]]}, "structure_relaxed_in_r2scan": {"lattice_angstrom": [[-1.259, 6.541, 0.0], [-5.035, -4.361, 0.0], [-2.026, -0.924, 28.27]], "species": ["H", "H", "La", "H", "La", "La", "H", "H", "H", "C", "C", "C", "C", "C", "C", "C", "C", "C", "C", "C", "C", "C", "C", "C", "C", "C", "C", "C", "C", "C", "C", "C", "C", "C", "C", "C", "C", "C", "C", "C", "C", "C", "C", "C", "C", "C", "C", "C", "C", "C", "C", "C", "C", "C", "C", "C", "C", "C", "C", "C", "C", "C", "C", "C", "C", "C", "C", "C", "C", "C", "C", "C", "C", "C", "C", "C", "C", "C", "C", "C", "C", "C", "C", "C", "C", "C", "C", "C", "C", "C", "C", "C", "C", "C", "C", "C", "C", "C", "C", "C", "C", "C", "C", "C", "C", "C", "C", "C", "C", "C", "C", "C", "C", "C", "C", "C", "C", "C", "C", "C", "C", "C", "C", "C", "C", "C", "C", "C", "C", "C", "C", "C", "C", "C", "C", "H", "H", "La", "La", "La", "H", "H", "H", "H", "H", "H", "La", "La", "La", "H", "H", "H", "H", "H", "H", "H", "H", "H"], "cartesian_positions_angstrom": [[2.034, -0.427, -15.639], [-0.299, 2.704, -15.81], [-4.354, 1.887, -11.175], [-3.797, -0.244, -11.578], [-0.409, 2.655, -10.876], [-1.613, -0.852, -10.765], [-2.58, 2.951, -9.563], [-5.103, 3.144, -9.492], [-3.677, 0.536, -9.512], [-1.241, 5.092, -8.544], [-1.243, 0.764, -8.522], [-5.023, -1.444, -8.462], [-2.541, -1.456, -8.482], [-2.52, 2.924, -8.43], [-3.751, 0.716, -8.416], [-5.031, 2.938, -8.402], [-1.248, -0.708, -8.056], [-5.041, 1.452, -8.011], [-1.239, 3.656, -8.003], [-5.038, -2.884, -7.955], [-2.495, 1.463, -7.982], [-3.778, -0.739, -7.957], [-3.771, 3.665, -7.955], [-1.262, 3.646, -6.429], [-5.034, 1.451, -6.423], [-1.253, -0.721, -6.436], [-2.515, 1.464, -6.417], [-3.776, -0.724, -6.411], [-3.773, 3.641, -6.406], [-5.036, -2.902, -6.408], [-5.037, 0.002, -5.909], [-2.516, 4.372, -5.916], [-3.773, -2.177, -5.904], [-1.257, 6.546, -5.914], [-2.512, 0.008, -5.918], [-1.257, 2.187, -5.912], [-3.777, 2.186, -5.912], [-2.516, 4.367, -4.367], [-5.03, 0.004, -4.368], [-3.774, -2.178, -4.369], [-1.268, 2.182, -4.368], [-1.262, 6.543, -4.363], [-2.516, 0.001, -4.37], [-3.78, 2.181, -4.369], [-5.036, -1.453, -3.856], [-1.254, 5.09, -3.855], [-3.771, 0.731, -3.856], [-5.036, 2.91, -3.859], [-1.262, 0.726, -3.853], [-2.523, 2.912, -3.854], [-2.517, -1.449, -3.854], [-5.036, -1.454, -2.313], [-1.259, 5.088, -2.313], [-3.777, 0.727, -2.313], [-5.036, 2.907, -2.313], [-1.259, 0.727, -2.313], [-2.518, 2.907, -2.313], [-2.518, -1.454, -2.313], [-3.777, -0.727, -1.799], [-5.036, 1.454, -1.799], [-2.518, 1.454, -1.799], [-3.777, 3.634, -1.799], [-5.036, -2.907, -1.799], [-1.259, 3.634, -1.799], [-1.259, -0.727, -1.799], [-3.777, -0.727, -0.257], [-5.036, 1.454, -0.257], [-2.518, 1.454, -0.257], [-3.777, 3.634, -0.257], [-5.036, -2.907, -0.257], [-1.259, 3.634, -0.257], [-1.259, -0.727, -0.257], [-2.518, 0.0, 0.257], [-3.777, 2.18, 0.257], [-1.259, 2.18, 0.257], [-2.518, 4.361, 0.257], [-3.777, -2.18, 0.257], [-5.036, 0.0, 0.257], [-1.259, 6.541, 0.257], [-2.518, 0.0, 1.799], [-3.777, 2.18, 1.799], [-1.259, 2.18, 1.799], [-2.518, 4.361, 1.799], [-3.777, -2.18, 1.799], [-5.036, 0.0, 1.799], [-1.259, 6.541, 1.799], [-1.259, 0.727, 2.313], [-2.518, 2.907, 2.313], [-5.036, -1.454, 2.313], [-1.259, 5.088, 2.313], [-2.518, -1.454, 2.313], [-3.777, 0.727, 2.313], [-5.036, 2.907, 2.313], [-1.26, 0.731, 3.856], [-2.518, 2.909, 3.861], [-5.038, -1.448, 3.853], [-1.258, 5.09, 3.851], [-2.516, -1.456, 3.854], [-3.774, 0.724, 3.856], [-5.036, 2.9, 3.858], [-5.034, -2.901, 4.366], [-1.262, -0.727, 4.358], [-2.519, 1.453, 4.368], [-5.033, 1.446, 4.368], [-1.258, 3.643, 4.367], [-3.78, 3.633, 4.368], [-3.774, -0.73, 4.375], [-5.028, -2.906, 5.907], [-1.255, 3.636, 5.913], [-1.259, -0.734, 5.904], [-3.774, 3.635, 5.915], [-2.518, 1.455, 5.919], [-5.031, 1.453, 5.912], [-3.768, -0.722, 5.925], [-5.039, -4.365, 6.397], [-1.258, 2.183, 6.411], [-2.51, -0.0, 6.432], [-5.028, 0.004, 6.425], [-2.517, 4.354, 6.424], [-3.77, -2.173, 6.421], [-3.774, 2.184, 6.422], [-6.286, 2.18, 7.927], [-2.526, 4.34, 8.002], [-1.248, 2.196, 7.964], [-5.014, -0.001, 8.003], [-2.521, -0.011, 8.03], [-3.779, -2.184, 7.986], [-3.763, 2.173, 8.006], [-1.233, 0.74, 8.406], [-1.262, 5.092, 8.431], [-5.069, 2.911, 8.397], [-2.517, -1.498, 8.513], [-5.019, -1.456, 8.471], [-2.5, 2.891, 8.499], [-3.773, 0.728, 8.517], [-1.014, 0.855, 9.496], [-1.28, 5.21, 9.559], [-4.283, 2.542, 10.568], [-2.343, -0.383, 10.804], [-0.811, 3.119, 10.833], [-4.3, 0.393, 11.638], [-0.362, 0.873, 11.499], [-2.839, 4.063, 11.482], [-2.109, -0.463, 13.293], [-4.608, 2.414, 13.076], [-0.776, 3.137, 13.542], [-4.183, 0.331, 14.049], [-0.358, 0.922, 13.989], [-2.954, 3.841, 13.905], [-3.774, -1.841, 12.329], [-1.309, 5.17, 14.863], [-2.03, -0.357, 16.04], [-3.793, -1.87, 14.925], [0.333, 6.664, 15.534], [-2.379, 1.768, 14.862], [-4.216, 0.302, 16.563], [-0.34, 1.072, 16.52], [-2.932, 3.868, 16.355]]}}, {"contact_face": "(111)", "contact_strains_percent": [-4.0, -4.0], "area_angstrom2": 38.4, "formula": "C140H23La9", "electron_barrier_eV": 4.22, "hole_barrier_eV": 1.07, "interface_energy_J_per_m2": 2.7, "rough_electron_barriers_at_the_semiconductors_upper_and_lower_faces_from_the_field_in_its_middle_eV": [4.3, 4.15], "k_mesh": [6, 6, 1], "largest_force_eV_per_angstrom": 0.211, "relaxation_settled": true, "thickest_mixed_layer_angstrom": 0.0, "contact_atoms": 32, "contact_atoms_over_3.6_angstrom_from_the_semiconductors": 13, "structure_from_the_learned_potential": {"lattice_angstrom": [[-1.259, 6.541, 0.0], [-5.035, -4.361, 0.0], [0.386, 2.756, 30.308]], "species": ["H", "H", "H", "La", "La", "La", "H", "H", "C", "C", "C", "C", "C", "C", "C", "C", "C", "C", "C", "C", "C", "C", "C", "C", "C", "C", "C", "C", "C", "C", "C", "C", "C", "C", "C", "C", "C", "C", "C", "C", "C", "C", "C", "C", "C", "C", "C", "C", "C", "C", "C", "C", "C", "C", "C", "C", "C", "C", "C", "C", "C", "C", "C", "C", "C", "C", "C", "C", "C", "C", "C", "C", "C", "C", "C", "C", "C", "C", "C", "C", "C", "C", "C", "C", "C", "C", "C", "C", "C", "C", "C", "C", "C", "C", "C", "C", "C", "C", "C", "C", "C", "C", "C", "C", "C", "C", "C", "C", "C", "C", "C", "C", "C", "C", "C", "C", "C", "C", "C", "C", "C", "C", "C", "C", "C", "C", "C", "C", "C", "C", "C", "C", "C", "C", "C", "C", "C", "C", "C", "C", "C", "C", "C", "C", "C", "C", "C", "C", "H", "H", "H", "La", "La", "La", "H", "H", "H", "H", "H", "H", "La", "La", "La", "H", "H", "H", "H", "H", "H", "H", "H", "H"], "cartesian_positions_angstrom": [[-3.942, 1.981, -17.33], [-3.697, 6.141, -17.361], [-4.293, -1.973, -16.725], [-5.055, 2.423, -13.113], [-2.526, -0.78, -12.744], [-1.122, 3.19, -12.666], [-0.256, -0.038, -11.572], [-3.497, 2.088, -11.577], [-3.775, -2.174, -10.615], [-5.023, 0.012, -10.579], [-2.506, 4.363, -10.568], [-2.509, 0.016, -10.484], [-1.257, 2.16, -10.502], [-3.741, 2.171, -10.494], [-0.026, -0.004, -10.485], [-5.028, -1.456, -10.093], [-2.508, -1.455, -10.072], [-5.028, 2.924, -10.09], [-1.248, 5.072, -10.049], [-3.769, 0.71, -10.032], [-2.487, 2.918, -10.025], [-1.275, 0.737, -9.998], [-5.017, 2.91, -8.496], [-2.517, -1.458, -8.484], [-5.024, -1.452, -8.488], [-1.254, 5.087, -8.481], [-3.773, 0.731, -8.47], [-2.508, 2.919, -8.469], [-1.249, 0.723, -8.454], [-3.776, -0.729, -7.966], [-3.766, 3.64, -7.974], [-5.018, -2.91, -7.971], [-1.248, 3.639, -7.971], [-1.254, -0.736, -7.962], [-5.032, 1.456, -7.965], [-2.506, 1.462, -7.953], [-3.777, -0.726, -6.419], [-1.251, 3.636, -6.422], [-1.256, -0.724, -6.421], [-3.772, 3.628, -6.429], [-5.028, 1.454, -6.419], [-5.025, -2.915, -6.423], [-2.512, 1.455, -6.416], [-6.286, 2.173, -5.911], [-3.769, -2.181, -5.907], [-2.515, 4.362, -5.912], [-2.514, -0.002, -5.906], [-3.771, 2.179, -5.904], [-1.247, 2.179, -5.914], [-5.036, 0.002, -5.906], [-6.295, 2.178, -4.367], [-3.776, 2.181, -4.36], [-3.777, -2.18, -4.358], [-2.517, -0.002, -4.36], [-2.521, 4.36, -4.363], [-1.255, 2.181, -4.366], [-5.035, 0.001, -4.363], [-5.035, -1.452, -3.851], [-1.259, 5.085, -3.856], [-3.776, 0.727, -3.853], [-5.038, 2.904, -3.856], [-1.256, 0.727, -3.853], [-2.514, 2.908, -3.853], [-2.52, -1.454, -3.849], [-5.036, -1.454, -2.313], [-1.259, 5.088, -2.313], [-3.777, 0.727, -2.313], [-5.036, 2.907, -2.313], [-1.259, 0.727, -2.313], [-2.518, 2.907, -2.313], [-2.518, -1.454, -2.313], [-3.777, -0.727, -1.799], [-5.036, 1.454, -1.799], [-2.518, 1.454, -1.799], [-3.777, 3.634, -1.799], [-5.036, -2.907, -1.799], [-1.259, 3.634, -1.799], [-1.259, -0.727, -1.799], [-3.777, -0.727, -0.257], [-5.036, 1.454, -0.257], [-2.518, 1.454, -0.257], [-3.777, 3.634, -0.257], [-5.036, -2.907, -0.257], [-1.259, 3.634, -0.257], [-1.259, -0.727, -0.257], [-2.518, 0.0, 0.257], [-3.777, 2.18, 0.257], [-1.259, 2.18, 0.257], [-2.518, 4.361, 0.257], [-3.777, -2.18, 0.257], [-5.036, 0.0, 0.257], [-1.259, 6.541, 0.257], [-2.518, 0.0, 1.799], [-3.777, 2.18, 1.799], [-1.259, 2.18, 1.799], [-2.518, 4.361, 1.799], [-3.777, -2.18, 1.799], [-5.036, 0.0, 1.799], [-1.259, 6.541, 1.799], [-1.259, 0.727, 2.313], [-2.518, 2.907, 2.313], [-5.036, -1.454, 2.313], [-1.259, 5.088, 2.313], [-2.518, -1.454, 2.313], [-3.777, 0.727, 2.313], [-5.036, 2.907, 2.313], [-1.257, 0.727, 3.849], [-2.523, 2.921, 3.856], [-5.042, -1.442, 3.852], [-1.252, 5.104, 3.852], [-2.518, -1.452, 3.851], [-3.772, 0.73, 3.848], [-5.027, 2.92, 3.854], [-3.775, 3.645, 4.38], [-2.512, 1.463, 4.36], [-1.255, -0.723, 4.363], [-5.034, -2.901, 4.354], [-5.027, 1.468, 4.361], [-3.777, -0.726, 4.363], [-1.26, 3.653, 4.363], [-2.512, 1.46, 5.898], [-5.023, 1.455, 5.913], [-3.763, 3.636, 5.929], [-1.253, -0.71, 5.91], [-5.026, -2.912, 5.907], [-3.777, -0.734, 5.911], [-1.258, 3.649, 5.911], [-2.521, 0.007, 6.393], [-5.032, 0.007, 6.418], [-1.245, 2.186, 6.404], [-3.772, 2.186, 6.438], [-2.507, 4.381, 6.427], [-6.276, 2.18, 6.436], [-3.767, -2.184, 6.428], [-2.53, 0.003, 7.935], [-5.036, 0.03, 7.988], [-1.25, 2.191, 7.946], [-6.279, 2.182, 8.029], [-3.791, 2.184, 8.007], [-3.748, -2.176, 8.005], [-2.509, 4.39, 8.015], [-1.268, 0.734, 8.418], [-5.017, -1.442, 8.416], [-2.509, 2.907, 8.423], [-3.754, 0.728, 8.433], [-2.521, -1.417, 8.474], [-1.249, 5.098, 8.535], [-5.033, 2.928, 8.561], [-4.978, -1.352, 9.528], [-1.425, 0.642, 9.52], [-2.46, 2.718, 9.536], [-4.449, 0.844, 10.768], [-2.988, 4.576, 10.773], [-0.277, 1.528, 11.223], [-2.164, 0.223, 11.617], [-1.016, 3.631, 11.087], [-4.459, 2.98, 11.862], [0.025, 1.487, 13.467], [-5.908, 1.539, 14.751], [-1.279, 5.765, 12.402], [-1.743, 0.083, 14.189], [-0.538, 3.684, 14.318], [-4.156, 2.955, 14.273], [-4.348, -1.067, 12.244], [-3.869, 0.639, 15.938], [-1.251, 8.185, 15.922], [-2.152, 2.229, 15.198], [-2.655, 4.526, 15.397], [-3.46, -1.357, 14.866], [-1.592, -0.071, 16.622], [-0.557, 3.711, 16.836], [-4.11, 2.989, 16.631]]}, "structure_relaxed_in_r2scan": {"lattice_angstrom": [[-1.259, 6.541, 0.0], [-5.035, -4.361, 0.0], [0.518, 2.684, 30.453]], "species": ["H", "H", "H", "La", "La", "La", "H", "H", "C", "C", "C", "C", "C", "C", "C", "C", "C", "C", "C", "C", "C", "C", "C", "C", "C", "C", "C", "C", "C", "C", "C", "C", "C", "C", "C", "C", "C", "C", "C", "C", "C", "C", "C", "C", "C", "C", "C", "C", "C", "C", "C", "C", "C", "C", "C", "C", "C", "C", "C", "C", "C", "C", "C", "C", "C", "C", "C", "C", "C", "C", "C", "C", "C", "C", "C", "C", "C", "C", "C", "C", "C", "C", "C", "C", "C", "C", "C", "C", "C", "C", "C", "C", "C", "C", "C", "C", "C", "C", "C", "C", "C", "C", "C", "C", "C", "C", "C", "C", "C", "C", "C", "C", "C", "C", "C", "C", "C", "C", "C", "C", "C", "C", "C", "C", "C", "C", "C", "C", "C", "C", "C", "C", "C", "C", "C", "C", "C", "C", "C", "C", "C", "C", "C", "C", "C", "C", "C", "C", "H", "H", "H", "La", "La", "La", "H", "H", "H", "H", "H", "H", "La", "La", "La", "H", "H", "H", "H", "H", "H", "H", "H", "H"], "cartesian_positions_angstrom": [[-3.263, 1.715, -17.19], [-3.974, 5.945, -17.468], [-4.456, -2.153, -17.051], [-5.248, 2.312, -13.348], [-2.839, -0.805, -12.692], [-1.349, 3.203, -12.609], [-0.255, -0.022, -11.548], [-3.652, 2.113, -11.605], [-3.797, -2.191, -10.581], [-5.027, 0.006, -10.574], [-2.526, 4.378, -10.561], [-2.499, 0.024, -10.481], [-1.262, 2.146, -10.475], [-3.769, 2.169, -10.49], [-0.027, -0.007, -10.463], [-5.038, -1.461, -10.076], [-2.525, -1.456, -10.077], [-5.043, 2.917, -10.068], [-1.262, 5.073, -10.052], [-3.773, 0.711, -10.041], [-2.512, 2.915, -10.042], [-1.271, 0.728, -9.988], [-5.04, 2.908, -8.486], [-2.527, -1.462, -8.483], [-5.036, -1.448, -8.481], [-1.262, 5.081, -8.478], [-3.786, 0.725, -8.475], [-2.523, 2.911, -8.473], [-1.259, 0.726, -8.452], [-3.779, -0.73, -7.976], [-3.784, 3.632, -7.976], [-5.035, -2.902, -7.967], [-1.263, 3.631, -7.976], [-1.265, -0.733, -7.968], [-5.041, 1.453, -7.974], [-2.524, 1.452, -7.963], [-3.775, -0.73, -6.425], [-1.256, 3.634, -6.426], [-1.257, -0.732, -6.421], [-3.778, 3.634, -6.425], [-5.039, 1.451, -6.427], [-5.034, -2.904, -6.422], [-2.522, 1.453, -6.421], [-6.292, 2.182, -5.912], [-3.776, -2.182, -5.909], [-2.517, 4.357, -5.911], [-2.517, -0.004, -5.913], [-3.781, 2.179, -5.912], [-1.261, 2.181, -5.914], [-5.033, -0.002, -5.912], [-6.292, 2.18, -4.369], [-3.776, 2.18, -4.37], [-3.776, -2.183, -4.367], [-2.516, -0.001, -4.37], [-2.517, 4.36, -4.368], [-1.259, 2.179, -4.37], [-5.034, -0.001, -4.369], [-5.035, -1.455, -3.855], [-1.257, 5.087, -3.855], [-3.775, 0.726, -3.856], [-5.033, 2.905, -3.854], [-1.256, 0.726, -3.855], [-2.517, 2.907, -3.854], [-2.517, -1.454, -3.854], [-5.036, -1.454, -2.313], [-1.259, 5.088, -2.313], [-3.777, 0.727, -2.313], [-5.036, 2.907, -2.313], [-1.259, 0.727, -2.313], [-2.518, 2.907, -2.313], [-2.518, -1.454, -2.313], [-3.777, -0.727, -1.799], [-5.036, 1.454, -1.799], [-2.518, 1.454, -1.799], [-3.777, 3.634, -1.799], [-5.036, -2.907, -1.799], [-1.259, 3.634, -1.799], [-1.259, -0.727, -1.799], [-3.777, -0.727, -0.257], [-5.036, 1.454, -0.257], [-2.518, 1.454, -0.257], [-3.777, 3.634, -0.257], [-5.036, -2.907, -0.257], [-1.259, 3.634, -0.257], [-1.259, -0.727, -0.257], [-2.518, 0.0, 0.257], [-3.777, 2.18, 0.257], [-1.259, 2.18, 0.257], [-2.518, 4.361, 0.257], [-3.777, -2.18, 0.257], [-5.036, 0.0, 0.257], [-1.259, 6.541, 0.257], [-2.518, 0.0, 1.799], [-3.777, 2.18, 1.799], [-1.259, 2.18, 1.799], [-2.518, 4.361, 1.799], [-3.777, -2.18, 1.799], [-5.036, 0.0, 1.799], [-1.259, 6.541, 1.799], [-1.259, 0.727, 2.313], [-2.518, 2.907, 2.313], [-5.036, -1.454, 2.313], [-1.259, 5.088, 2.313], [-2.518, -1.454, 2.313], [-3.777, 0.727, 2.313], [-5.036, 2.907, 2.313], [-1.26, 0.723, 3.856], [-2.519, 2.908, 3.854], [-5.039, -1.457, 3.854], [-1.26, 5.085, 3.854], [-2.518, -1.457, 3.856], [-3.776, 0.725, 3.852], [-5.038, 2.908, 3.858], [-3.776, 3.634, 4.37], [-2.519, 1.453, 4.366], [-1.256, -0.734, 4.37], [-5.036, -2.911, 4.37], [-5.035, 1.452, 4.365], [-3.78, -0.73, 4.364], [-1.262, 3.633, 4.368], [-2.518, 1.446, 5.902], [-5.037, 1.453, 5.912], [-3.778, 3.633, 5.922], [-1.251, -0.737, 5.92], [-5.028, -2.915, 5.914], [-3.779, -0.732, 5.906], [-1.262, 3.635, 5.915], [-2.513, -0.015, 6.404], [-5.041, 0.0, 6.418], [-1.254, 2.174, 6.399], [-3.776, 2.182, 6.416], [-2.519, 4.355, 6.438], [-6.29, 2.176, 6.437], [-3.775, -2.184, 6.432], [-2.528, -0.015, 7.941], [-5.03, 0.022, 7.97], [-1.252, 2.172, 7.933], [-6.274, 2.172, 8.032], [-3.791, 2.166, 7.971], [-3.754, -2.185, 8.015], [-2.51, 4.366, 8.062], [-1.278, 0.719, 8.401], [-5.032, -1.447, 8.411], [-2.512, 2.862, 8.42], [-3.758, 0.723, 8.433], [-2.528, -1.431, 8.517], [-1.234, 5.093, 8.542], [-5.011, 2.906, 8.546], [-5.105, -1.365, 9.518], [-1.514, 0.683, 9.489], [-2.456, 2.597, 9.521], [-4.077, 0.571, 10.85], [-2.707, 4.412, 10.87], [0.09, 1.208, 10.983], [-1.848, 0.029, 11.718], [-0.608, 3.382, 11.641], [-4.207, 2.763, 11.85], [0.057, 1.36, 13.322], [-5.977, 1.363, 14.98], [-1.009, 5.657, 12.081], [-1.774, -0.004, 14.281], [-0.634, 3.507, 14.296], [-4.203, 2.755, 14.299], [-3.508, -1.524, 11.678], [-3.82, 0.448, 15.758], [-1.223, 8.025, 15.678], [-2.204, 2.09, 15.279], [-2.838, 4.38, 15.595], [-3.492, -1.527, 14.663], [-1.663, -0.164, 16.782], [-0.617, 3.561, 16.772], [-4.233, 2.78, 16.652]]}}], "notes_on_the_results": {"notes": ["the search could add or remove atoms at the chemical potentials given, as if from a reservoir, and the interface energy includes what that gained; had the two crystals been their only source, with pure elements left over, the same cells would give 3.28 J/m², or less if those elements reacted in turn"]}, "run_times": ["structure search with the learned potential PET-MAD, 3 runs (158 to 235 atoms): 793 to 1,172 s each on 16 vCPUs (AMD EPYC, Intel Xeon).", "r²SCAN relaxation in our DFT code, 2 runs (158 to 172 atoms): 172 to 184 s each on 16 vCPUs (AMD EPYC, Intel Xeon).", "r²SCAN single point in our DFT code (158 atoms): 288 s on 16 vCPUs (Intel Xeon).", "r²SCAN single point in our DFT code (172 atoms): 151 s on 16 vCPUs (Intel Xeon)."]}